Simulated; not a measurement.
{"formula": "AgCuHgF6", "space_group": "P4_2nm", "property": "effective masses", "method": {"name": "r²SCAN without spin–orbit coupling or phonons, as the bare bands' conductivity masses, averaged over each edge's carriers at 300 K", "program": "The DFT code and BoltzTraP2 26.3.1", "known_error": "We have no test on magnets or on bands as narrow as its holes', whose masses depend strongly on the functional, and whose real carriers often hop as small polarons."}, "notes": ["A carrier's mass is the harmonic mean over directions.", "The distance to the next band is the least at one k-point, among the states within 0.1 eV of the edge.", "A density-of-states mass is that of one band with both spins which would hold as many carriers.", "The moments are held in their order, which a real crystal may have lost at 300 K. Another order, even of nearly the same energy, can halve or double a heavy mass.", "Coordinates of k are in the reciprocal axes of the conventional cell.", "The remaining notes are on the crystal's structure and ground state.", "r²SCAN can choose the wrong magnetic order, or give one to a crystal that really has none."], "caution": "Some of these results are doubtful; see the notes after them.", "values": {"electron_mass_mₑ": 1.9, "electron_masses_by_direction_mₑ": {"in the ab plane": 1.4, "along c": 11}, "electron_density_of_states_mass_mₑ": 1.2, "effective_density_of_conduction_states_at_300_K_per_cm3": 3.3e+19, "conduction_bottom_at": "A", "distance_to_the_next_conduction_band_of_its_spin_eV": 0.0, "distance_to_the_conduction_bottom_of_the_other_spin_eV": 1.29, "hole_mass_mₑ": 9.4, "hole_masses_by_direction_mₑ": {"in the ab plane": 8.4, "along c": 12}, "hole_density_of_states_mass_mₑ": 14, "effective_density_of_valence_states_at_300_K_per_cm3": 1.4e+21, "valence_top_at": "near k = (0.28, 0.22, 0)", "distance_to_the_next_valence_band_of_its_spin_eV": 0.0, "distance_to_the_valence_top_of_the_other_spin_eV": 0.16}, "structure": {"cell": {"a": 4.99, "c": 10.2}, "sites": [["Ag", "2a", 0, 0, 0], ["Cu", "2a", 0, 0, 0.3372], ["Hg", "2a", 0, 0, 0.6717], ["F", "4c", 0.184, 0.184, 0.1943], ["F", "4c", 0.1834, 0.1834, 0.4783], ["F", "4c", 0.23, 0.23, 0.836]], "relaxed_in": "r²SCAN", "starting_structure": "a calculated one from the Alexandria database"}, "ground_state": {"method": "r²SCAN", "program": "dft", "energy_above_hull_meV_per_atom": 32, "magnetic_order": "ferromagnetic"}, "notes_on_the_results": {"notes": ["HSE06 puts the valence top near k = (0.33, 0.33, 0), so the holes' masses may differ from these.", "The gap of these bands, 0.31 eV, is well under HSE06's, 0.77, but HSE06 can overstate the gaps of such compounds, so either may be the nearer.", "The real crystal may be a metal, without these band edges.", "The remaining notes are on the crystal's structure and ground state.", "Without a U, the gap in r²SCAN of a compound with moments on an open d shell can be several times too narrow."]}, "run_times": {"this_property": ["r²SCAN single point with band energies, 6 runs (18 atoms, 144 k-points, spin-polarised): from 30 s (bands at 19 k-points) to 2.1 min (bands at 320 k-points) on 16 vCPUs (Intel Xeon), summing to 7.6 min.", "r²SCAN single point with band energies (18 atoms, 144 k-points, bands at 1 k-point, spin-polarised): 59 s on 4 vCPUs (Intel Xeon).", "BoltzTraP2, band interpolation and Boltzmann transport (18 atoms, 12 bands, 405 irreducible k-points): 13 s on 4 vCPUs (AMD EPYC).", "Together these used 2.1 vCPU-hours."]}}